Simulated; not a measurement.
{"material": "amorphous Al₀.₆Hf₀.₄O₁.₄₆N₀.₁₆ on 4H-SiC", "family": "amorphous insulators on GaN and silicon carbide", "design": {"channel": "4H-SiC", "host": "Al", "guest": "Hf", "share": 0.4, "nitrogen": 0.1}, "what": "one cell of amorphous Al₀.₆Hf₀.₄O₁.₄₆N₀.₁₆", "formula": "Al27Hf18N7O66", "method": "Quenched from the melt with the learned potential PET-MAD, which also gave the vibrations, and relaxed with its cell in r²SCAN (our DFT code). The gap with vibrations is from one snapshot, so its difference from the gap at rest is noisy. A gap is at Γ. It passes over one filled level for every 20 anions, and up to as many empty ones that are spread over fewer than ten atoms. The optical permittivity is from r²SCAN in VASP.", "check_against_measurements": {"summary": "Barriers for holes were compared with 18 photoemission values from three groups, mostly of simple oxides on GaN. A change of insulator within one group's values was 0.63 eV off, against 1.03 eV for predicting no change, but among the metal oxides alone it was hardly better than predicting no change. Barriers for electrons failed the same check (1.6 eV off, no better than no change), and oxynitrides, the interface's own dipole and the other properties are unchecked.", "properties": {"barrier for holes": {"bar": "missed, with an error in a change of 0.63 eV, where 0.5 was allowed and predicting no change gives 1.03", "least_change_taken_as_resolved": "0.65 eV"}}, "failed": {"barrier for electrons": "an error in a change of 1.63 eV, against a bar of 0.50 and 1.60 for predicting no change"}}, "known_limit": "Against 12 measured cases on GaN and SiC, ten of this method's conduction edges were within about 0.8 eV, as often high as low. MgO's was about 3 eV too low, and that of an oxide of Al and Ti 1.5 eV too high. So a change in the barrier for electrons between insulators was no better than predicting none.", "caveats": ["By our own rule, a cell is partly crystallised if its cations' strongest Bragg peak is over half a perfect crystal's. Glassy ones have 0.15 to 0.4 of it, and some lie between.", "The hybrid's gaps of these glasses can miss those of real films by about 2 eV either way. Silica's is 9.9 eV against a measured 8.9 (Afanas'ev and Stesmans, 2000), and MgO's barriers on GaN are 2.3 eV for holes and 0.1 for electrons, against a measured 1.2 and 2.8 (Supardan and colleagues, 2019)."], "quench_ps": 14.1, "partly_crystallised": false, "density_g_cm3": 5.927, "optical_permittivity_zz": 3.508, "gap_ev": {"r2scan": 4.373, "hse06": 5.41, "dielectric_dependent_pbe0": 6.483, "dielectric_dependent_pbe0_with_vibrations": 6.033}, "cations": {"Al": {"anions_around": 4.556, "median_bond_angstrom": 1.816}, "Hf": {"anions_around": 6.5, "median_bond_angstrom": 2.134}}, "largest_force_left_ev_angstrom": 0.051, "structure_from_learned_potential": {"lattice_angstrom": [[11.267, 0.0, 0.0], [0.0, 11.267, 0.0], [0.0, 0.0, 11.267]], "sites_fractional": [["Al", 0.9707, 0.0047, 0.3169], ["O", 0.4529, 0.7528, 0.8342], ["Al", 0.4736, 0.2952, 0.2373], ["O", 0.5776, 0.9532, 0.7701], ["O", 0.9912, 0.3273, 0.6169], ["O", 0.1168, 0.2302, 0.4635], ["O", 0.0569, 0.7075, 0.891], ["Al", 0.0524, 0.2429, 0.2189], ["O", 0.1172, 0.516, 0.505], ["Al", 0.584, 0.6911, 0.1943], ["N", 0.5558, 0.7151, 0.6181], ["O", 0.9346, 0.6407, 0.2906], ["O", 0.8065, 0.8833, 0.6542], ["N", 0.4331, 0.5084, 0.581], ["Hf", 0.925, 0.5904, 0.8885], ["O", 0.1366, 0.1626, 0.7707], ["O", 0.015, 0.7958, 0.5144], ["O", 0.5981, 0.4117, 0.9877], ["O", 0.5925, 0.6532, 0.0364], ["O", 0.2205, 0.3481, 0.6629], ["O", 0.9434, 0.9177, 0.848], ["O", 0.249, 0.7115, 0.5575], ["O", 0.6456, 0.6016, 0.7967], ["O", 0.0819, 0.3091, 0.0831], ["O", 0.1103, 0.9937, 0.3833], ["Al", 0.843, 0.0212, 0.5777], ["Hf", 0.6085, 0.5319, 0.6307], ["O", 0.5097, 0.3658, 0.3778], ["Al", 0.8416, 0.8521, 0.9478], ["Al", 0.4476, 0.5323, 0.3899], ["Hf", 0.8046, 0.3303, 0.555], ["O", 0.4178, 0.6999, 0.4007], ["Hf", 0.5053, 0.8433, 0.4822], ["O", 0.4326, 0.7273, 0.151], ["O", 0.6932, 0.4792, 0.4864], ["O", 0.3819, 0.1471, 0.7273], ["Al", 0.7253, 0.3816, 0.0853], ["Hf", 0.6422, 0.027, 0.9361], ["O", 0.1612, 0.0205, 0.9276], ["O", 0.7929, 0.2413, 0.0868], ["O", 0.6254, 0.3097, 0.1982], ["Al", 0.4336, 0.903, 0.7915], ["Al", 0.092, 0.1823, 0.6171], ["O", 0.2819, 0.2616, 0.9183], ["Hf", 0.1055, 0.4867, 0.6895], ["O", 0.6614, 0.1779, 0.853], ["N", 0.3794, 0.359, 0.1308], ["O", 0.2819, 0.7675, 0.9797], ["Hf", 0.2495, 0.1181, 0.3861], ["O", 0.3699, 0.989, 0.9016], ["Al", 0.9153, 0.486, 0.2997], ["O", 0.5732, 0.2736, 0.6], ["O", 0.7308, 0.3931, 0.7073], ["Al", 0.3786, 0.0588, 0.5993], ["Al", 0.5312, 0.0312, 0.2221], ["Al", 0.7297, 0.9206, 0.341], ["Hf", 0.669, 0.7926, 0.7492], ["Al", 0.6602, 0.4255, 0.3308], ["Al", 0.4365, 0.6976, 0.9916], ["N", 0.6708, 0.0671, 0.2979], ["O", 0.7857, 0.4562, 0.222], ["Hf", 0.3899, 0.3277, 0.6313], ["Al", 0.8916, 0.1262, 0.0522], ["Al", 0.7585, 0.1948, 0.2445], ["O", 0.9689, 0.6074, 0.7004], ["O", 0.8303, 0.7291, 0.818], ["O", 0.9763, 0.0708, 0.649], ["O", 0.369, 0.8947, 0.6476], ["O", 0.6846, 0.8487, 0.9237], ["O", 0.3781, 0.5525, 0.9522], ["O", 0.7159, 0.7866, 0.228], ["N", 0.9351, 0.1317, 0.2201], ["O", 0.2724, 0.9381, 0.1538], ["O", 0.1724, 0.7345, 0.3414], ["O", 0.1688, 0.5512, 0.0991], ["O", 0.859, 0.9811, 0.4237], ["O", 0.323, 0.932, 0.4204], ["O", 0.1191, 0.8844, 0.7052], ["Al", 0.0551, 0.3765, 0.4607], ["O", 0.3787, 0.1969, 0.4997], ["Hf", 0.3299, 0.8203, 0.2671], ["Hf", 0.2267, 0.4212, 0.201], ["Hf", 0.9656, 0.7941, 0.7046], ["O", 0.9518, 0.8571, 0.2576], ["O", 0.8072, 0.9988, 0.0218], ["Hf", 0.1949, 0.6134, 0.9402], ["Hf", 0.1779, 0.8853, 0.5386], ["O", 0.4449, 0.1473, 0.2923], ["O", 0.6703, 0.8396, 0.4534], ["O", 0.2436, 0.5827, 0.7598], ["O", 0.7996, 0.4959, 0.9832], ["O", 0.4875, 0.364, 0.7839], ["O", 0.5394, 0.0449, 0.0706], ["O", 0.97, 0.1579, 0.921], ["O", 0.9062, 0.4302, 0.4437], ["O", 0.5205, 0.0249, 0.528], ["Al", 0.8619, 0.7445, 0.1893], ["Al", 0.2248, 0.6105, 0.4333], ["O", 0.8815, 0.7293, 0.0399], ["O", 0.4985, 0.8933, 0.2898], ["Hf", 0.4203, 0.3828, 0.9615], ["N", 0.0598, 0.4581, 0.8691], ["Al", 0.6572, 0.5504, 0.9408], ["O", 0.0463, 0.3908, 0.2896], ["Al", 0.0189, 0.7562, 0.3626], ["Al", 0.2801, 0.1169, 0.8459], ["Hf", 0.5789, 0.174, 0.4498], ["Al", 0.6232, 0.2836, 0.7526], ["N", 0.2965, 0.5004, 0.3419], ["O", 0.2166, 0.0643, 0.5726], ["O", 0.2028, 0.2215, 0.2537], ["O", 0.7587, 0.153, 0.5671], ["Al", 0.0379, 0.0381, 0.819], ["Hf", 0.0989, 0.2883, 0.9147], ["O", 0.7346, 0.2812, 0.3839], ["Hf", 0.3775, 0.667, 0.6692], ["Al", 0.2592, 0.9233, 0.0002], ["O", 0.5758, 0.563, 0.2894]]}, "structure_after_r2scan": {"lattice_angstrom": [[11.73, -0.051, 0.017], [-0.051, 10.763, -0.113], [0.017, -0.113, 11.309]], "sites_fractional": [["Al", 0.9721, 0.0068, 0.3154], ["O", 0.4402, 0.7526, 0.8377], ["Al", 0.4804, 0.2941, 0.2311], ["O", 0.5798, 0.9538, 0.7741], ["O", 0.992, 0.331, 0.615], ["O", 0.1146, 0.2296, 0.457], ["O", 0.0564, 0.7058, 0.9165], ["Al", 0.0539, 0.2445, 0.2186], ["O", 0.1161, 0.5147, 0.5045], ["Al", 0.5725, 0.7112, 0.2034], ["N", 0.5508, 0.7153, 0.6224], ["O", 0.9362, 0.6398, 0.2848], ["O", 0.8098, 0.8863, 0.6477], ["N", 0.4256, 0.5081, 0.5778], ["Hf", 0.9292, 0.5896, 0.8914], ["O", 0.1373, 0.1501, 0.7706], ["O", 0.0136, 0.794, 0.5082], ["O", 0.5967, 0.4259, 0.9941], ["O", 0.5848, 0.6751, 0.0415], ["O", 0.2143, 0.3328, 0.6553], ["O", 0.9449, 0.9164, 0.8457], ["O", 0.24, 0.7122, 0.5614], ["O", 0.6423, 0.6091, 0.7995], ["O", 0.089, 0.3095, 0.0842], ["O", 0.1093, 0.9878, 0.3783], ["Al", 0.8507, 0.0255, 0.5687], ["Hf", 0.5943, 0.5234, 0.6397], ["O", 0.5136, 0.3663, 0.3744], ["Al", 0.8429, 0.8518, 0.9423], ["Al", 0.4428, 0.5296, 0.3943], ["Hf", 0.8034, 0.3368, 0.5573], ["O", 0.4055, 0.6988, 0.4122], ["Hf", 0.5116, 0.8375, 0.4841], ["O", 0.4175, 0.708, 0.1572], ["O", 0.6889, 0.4863, 0.4965], ["O", 0.379, 0.1423, 0.7197], ["Al", 0.7208, 0.3878, 0.0844], ["Hf", 0.6477, 0.026, 0.9406], ["O", 0.1705, 0.0231, 0.9406], ["O", 0.7936, 0.245, 0.0876], ["O", 0.6264, 0.3073, 0.1944], ["Al", 0.4389, 0.909, 0.7942], ["Al", 0.0978, 0.1835, 0.6143], ["O", 0.2844, 0.2701, 0.9094], ["Hf", 0.1077, 0.4836, 0.6882], ["O", 0.6409, 0.187, 0.8641], ["N", 0.3852, 0.3535, 0.1277], ["O", 0.283, 0.7726, 0.9891], ["Hf", 0.2445, 0.1163, 0.3819], ["O", 0.3716, 0.9981, 0.9037], ["Al", 0.9108, 0.4821, 0.2977], ["O", 0.5637, 0.2732, 0.5984], ["O", 0.7247, 0.3914, 0.7089], ["Al", 0.3742, 0.0509, 0.5866], ["Al", 0.5356, 0.0172, 0.2218], ["Al", 0.7314, 0.9179, 0.3439], ["Hf", 0.6762, 0.7949, 0.7389], ["Al", 0.659, 0.4386, 0.3378], ["Al", 0.4307, 0.6986, 0.9959], ["N", 0.668, 0.0643, 0.2975], ["O", 0.7792, 0.4626, 0.227], ["Hf", 0.382, 0.3252, 0.6327], ["Al", 0.8945, 0.1302, 0.0543], ["Al", 0.7524, 0.1987, 0.244], ["O", 0.9816, 0.61, 0.7023], ["O", 0.8356, 0.723, 0.8089], ["O", 0.987, 0.0649, 0.6168], ["O", 0.3729, 0.8901, 0.6516], ["O", 0.6947, 0.8461, 0.912], ["O", 0.3755, 0.5493, 0.9513], ["O", 0.7236, 0.7895, 0.2312], ["N", 0.9348, 0.1356, 0.2195], ["O", 0.2889, 0.9481, 0.1675], ["O", 0.1725, 0.7302, 0.3418], ["O", 0.1802, 0.5469, 0.0989], ["O", 0.8588, 0.9802, 0.4152], ["O", 0.3241, 0.9359, 0.4233], ["O", 0.1148, 0.8877, 0.7103], ["Al", 0.046, 0.3764, 0.4581], ["O", 0.3751, 0.1984, 0.4922], ["Hf", 0.3266, 0.8099, 0.2719], ["Hf", 0.2369, 0.4124, 0.1981], ["Hf", 0.9605, 0.7979, 0.6947], ["O", 0.962, 0.8573, 0.2474], ["O", 0.8081, 0.0008, 0.0194], ["Hf", 0.1953, 0.6136, 0.9422], ["Hf", 0.1681, 0.8854, 0.539], ["O", 0.4529, 0.1412, 0.2872], ["O", 0.6706, 0.839, 0.4578], ["O", 0.2438, 0.5823, 0.7605], ["O", 0.7945, 0.502, 0.9833], ["O", 0.4914, 0.3765, 0.7773], ["O", 0.5431, 0.0156, 0.0702], ["O", 0.9786, 0.1516, 0.927], ["O", 0.9026, 0.4329, 0.4427], ["O", 0.5166, 0.0251, 0.5253], ["Al", 0.8622, 0.7453, 0.1875], ["Al", 0.2242, 0.6047, 0.436], ["O", 0.8747, 0.7291, 0.0374], ["O", 0.5089, 0.8664, 0.2836], ["Hf", 0.4291, 0.3818, 0.9601], ["N", 0.0613, 0.4547, 0.8673], ["Al", 0.6586, 0.5699, 0.9469], ["O", 0.0419, 0.3943, 0.2901], ["Al", 0.024, 0.7559, 0.3539], ["Al", 0.2818, 0.1179, 0.8403], ["Hf", 0.571, 0.1783, 0.4419], ["Al", 0.6174, 0.2804, 0.7477], ["N", 0.2977, 0.491, 0.3448], ["O", 0.2175, 0.0663, 0.5698], ["O", 0.2002, 0.2183, 0.2478], ["O", 0.7634, 0.1568, 0.5755], ["Al", 0.0568, 0.0215, 0.8331], ["Hf", 0.1049, 0.2838, 0.9175], ["O", 0.7279, 0.2856, 0.3867], ["Hf", 0.3705, 0.6754, 0.6708], ["Al", 0.2725, 0.9343, 0.013], ["O", 0.5714, 0.5756, 0.2992]]}, "run_times": ["r²SCAN and HSE06 on the channel's crystal in our DFT code (8 atoms): 8 s on 16 vCPUs (Intel Xeon).", "melt, quench and vibrations of the glass with PET-MAD, 6 runs (118 atoms): 2,426 to 2,753 s each on 4 vCPUs (AMD EPYC).", "r²SCAN relaxation of the glass in our DFT code, 6 runs (118 atoms): 127 to 663 s each on 16 vCPUs (AMD EPYC, Intel Xeon).", "levels of the glass in our DFT code, once with HSE06 and twice with dielectric-dependent PBE0, 6 runs (118 atoms): 351 to 636 s each on 16 vCPUs (AMD EPYC, Intel Xeon).", "melt and quench of the insulator on the channel with PET-MAD, 10 runs (284 atoms): 878 to 2,027 s each on 16 vCPUs (AMD EPYC, Intel Xeon).", "r²SCAN relaxation of the stack in our DFT code, 10 runs (380 atoms): 196 to 618 s each on 16 vCPUs (AMD EPYC, Intel Xeon)."]}